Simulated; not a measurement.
{"formula": "ZnCO3", "space_group": "R-3c", "property": "the elastic constants, and the bulk, shear and Young's moduli, in HSE06+D3", "method": {"name": "small strains in HSE06, starting from the crystal as relaxed in HSE06+D3", "program": "dft", "run_in": "HSE06+D3", "as_run": ["The DFT code strained the relaxed crystal in HSE06+D3. Its stresses are corrected for a coarse k-mesh by runs of r²SCAN+rVV10."], "by_quantity": ["bulk modulus: HSE06+D3, Hill's mean"], "in_general": "The crystal is relaxed in HSE06, with D3 dispersion if its ground state is in HSE06+D3 or has layers, chains or molecules, and strained slightly along each independent direction, in its magnetic order. Each cell's atoms are relaxed on a coarse k-mesh, and r²SCAN's change of stress on a fine one corrects for that, except in magnetic, correlated or nearly gapless insulators. The moduli are Hill's means at 0 K. The DFT code relaxes the crystal and each strained cell's atoms, and gives the stresses. Our own scripts combine them and fit the constants."}, "notes": ["The DFT code strained the relaxed crystal in HSE06+D3. Its stresses are corrected for a coarse k-mesh by runs of r²SCAN+rVV10."], "values": {"bulk_modulus_in_HSE06+D3_in_GPa": 138, "shear_modulus_in_HSE06+D3_in_GPa": 59, "Young's_modulus_in_HSE06+D3_in_GPa": 156}, "structure": {"cell": {"a": 4.643, "c": 14.951}, "sites": [["Zn", "6b", 0, 0, 0], ["C", "6a", 0, 0, 0.25], ["O", "18e", 0.2751, 0, 0.25]], "relaxed_in": "HSE06+D3", "starting_structure": "a measured one from the Crystallography Open Database"}, "notes_on_the_results": {"notes": ["Elastic constants in GPa (atoms relaxed under strains of about 1%, x along a and y in the plane of a and b): C₁₁ = 275, C₁₂ = 122, C₁₃ = 84.8, C₃₃ = 165, C₄₄ = 46.9, C₁₄ = 10.2.", "A polycrystal, by Hill's mean: bulk modulus 138 GPa, shear modulus 59.5 GPa, Young's modulus 156 GPa, Poisson's ratio 0.31.", "Held at HSE06+D3's lattice and not its own, and with its atoms relaxed, r²SCAN+rVV10 gives a bulk modulus of 136 GPa and a shear modulus of 59.1 GPa."]}, "run_times": {"this_calculation": ["r²SCAN+rVV10 relaxation in a fixed cell for the elastic constants (10 atoms, 200 k-points, 4 steps): 18 s on 4 vCPUs (AMD EPYC).", "r²SCAN+rVV10 relaxation in a fixed cell for the elastic constants, 4 runs (10 atoms, 200 k-points): from 21 s (5 steps) to 30 s (4 steps) on 16 vCPUs (Intel Xeon), summing to 96 s.", "HSE06+D3 relaxation in a fixed cell for the elastic constants, 4 runs (10 atoms, 50 k-points, 3 steps): 39 to 76 s each on 16 vCPUs, summing to 3.6 min.", "r²SCAN+rVV10 single point for the elastic constants, 8 runs (10 atoms): from 4 s (50 k-points) to 7 s (200 k-points) on 4 vCPUs (AMD EPYC), summing to 46 s.", "Together these used 88 vCPU-minutes."]}}